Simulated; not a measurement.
{"formula": "BiZnF5", "space_group": "C2/c", "property": "electric field gradients and quadrupole couplings", "method": {"name": "r²SCAN", "program": "dft", "known_error": "In our tests on 74 crystals, 83 quadrupole couplings of various elements lay typically 10% from the measured ones, and within 25% four times in five, though small ones can be far off."}, "notes": ["The gradients are for atoms at rest. Vzz is the tensor's principal value of largest size. A coupling is the size of eQVzz/h, for the isotope's tabulated quadrupole moment Q (Stone, IAEA, INDC(NDS)-0833, 2021, and for Bi arXiv:2503.19488). A site's number counts its element's sites in the structure's order. The gradients are calculated with harder PAW data than usual, which can change the gradients at elements other than Bi by about a tenth.", "Spin–orbit coupling is left out, which can move the gradients at and beside Bi. In our tests it moved some heavy elements' by next to nothing, and Bi's in Bi₂Se₃ by over half.", "The remaining notes are on the crystal's structure and ground state.", "Without spin–orbit coupling, the gap in r²SCAN of a compound of Pb, Bi or Po can be far wider than the real one, as it is in PbTe and Bi₂Te₃.", "With spin–orbit coupling a gap in r²SCAN is usually too narrow, so it needn't be nearer the real one than the gap without."], "caution": "The crystal's structure or ground state is in some doubt; see the notes after the results.", "structure": {"cell": {"a": 9.201, "b": 6.627, "c": 8.489, "beta": 118.13}, "sites": [["Bi", "4a", 0, 0, 0], ["Zn", "4e", 0, 0.5147, 0.25], ["F", "4e", 0, 0.8557, 0.25], ["F", "8f", 0.0385, 0.3179, 0.4396], ["F", "8f", 0.2302, 0.4361, 0.8365]], "relaxed_in": "r²SCAN", "starting_structure": "a calculated one from the Alexandria database"}, "values": {"sites": {"Bi": {"Vzz_1e21_V_per_m2": 18.2, "asymmetry": 0.49, "Vzz_axis": "towards a neighbouring F", "isotope": "209Bi", "quadrupole_coupling_size_MHz": 186, "highest_NQR_line_MHz": 30.4}, "Zn": {"Vzz_1e21_V_per_m2": -7.07, "asymmetry": 0.2, "isotope": "67Zn", "quadrupole_coupling_size_MHz": 20.9, "highest_NQR_line_MHz": 6.21}, "F1": {"Vzz_1e21_V_per_m2": -7.46, "asymmetry": 0.43}, "F2": {"Vzz_1e21_V_per_m2": 8.93, "asymmetry": 0.31}, "F3": {"Vzz_1e21_V_per_m2": 10.9, "asymmetry": 0.08}}}, "ground_state": {"method": "r²SCAN", "program": "dft", "energy_above_hull_meV_per_atom": 137, "magnetic_order": "none"}, "notes_on_the_results": {"notes": ["By Löwdin's projections, Bi's p orbital along the axis of Vzz holds 0.39 electrons, and the two across it 0.40 each on average. These counts move charge from anions to cations, so they compare only between sites with like neighbours, and to about 0.03 electron. In our tests an imbalance of under 0.2 electron followed the gradient poorly.", "The remaining notes are on the crystal's structure and ground state.", "The crystal's relaxation moved far from the starting structure.", "Another structure of this formula, one from the Materials Project in space group C2/c too but with its atoms arranged differently, lies 76 meV per atom below the crystal."]}, "run_times": {"this_property": ["r²SCAN single point with electric field gradients (14 atoms, 189 k-points, 800 eV cutoff): 16 s on 16 vCPUs (Intel Xeon).", "r²SCAN single point (14 atoms, 189 k-points): 10 s on 16 vCPUs (Intel Xeon).", "Together these used 6.9 vCPU-minutes."]}}